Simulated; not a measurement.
{"formula": "Na3Y3HfSe8", "space_group": "R-3m", "property": "refractive index and optical absorption", "method": {"name": "r²SCAN+rVV10 by independent particles, moved to HSE06's gap, without excitons, local fields, phonons or spin–orbit coupling", "program": "dft", "known_error": "In our tests on 54 crystals with direct gaps over 1.2 eV, it missed the refractive index measured below the gap by 3% on average, while Abbe numbers were about a quarter too high, and absorption near the edge was often only half the measured."}, "notes": ["The onsets share the error of HSE06's gap. In our tests on 150 semiconductors to which it gave 1 to 4 eV, HSE06 missed the measured gap by 0.3 eV on average, and was up to about 1 eV too narrow in ionic ones.", "The remaining notes are on the crystal's structure and ground state.", "The gap in r²SCAN+rVV10 is typically 20 to 30% too narrow, by our tests.", "With spin–orbit coupling a gap in r²SCAN+rVV10 is usually too narrow, so it needn't be nearer the real one than the gap without."], "caution": "Some of these results are doubtful; see the notes after them.", "values": {"refractive_index_at_long_wavelengths": 2.42, "electronic_permittivity": 5.88, "refractive_index_at_589_nm": 2.63, "refractive_index_at_589_nm_by_polarisation": {"across c": 2.72, "along c": 2.44}, "birefringence_at_long_wavelengths": 0.185, "birefringence_at_589_nm": 0.273, "abbe_number": null, "onset_of_direct_absorption_at_1_per_μm_eV": 2.61, "onset_above_band_gap_eV": 0.32, "onset_of_direct_absorption_at_10_per_μm_eV": 3.35, "direct_absorption_at_589_nm_per_μm": 0, "efficiency_of_an_ideal_solar_cell_0.5_μm_thick_by_direct_absorption_percent": 9.6}, "structure": {"cell": {"a": 8.098, "c": 20.717}, "sites": [["Na", "9d", 0.5, 0, 0.5], ["Y", "9e", 0.5, 0, 0], ["Hf", "3a", 0, 0, 0], ["Se", "6c", 0, 0, 0.2553], ["Se", "18h", 0.1582, 0.8418, 0.0747]], "relaxed_in": "r²SCAN+rVV10", "starting_structure": "a calculated one from the Alexandria database"}, "ground_state": {"method": "r²SCAN+rVV10", "program": "dft", "energy_above_hull_meV_per_atom": 14, "magnetic_order": "none"}, "notes_on_the_results": {"notes": ["Every transition is moved up by 0.46 eV, which makes the least direct gap 2.30 eV, as in HSE06. That is also its band gap.", "The transition across r²SCAN+rVV10's least direct gap, at Γ, is weak: its Kane energy 2|p|²/m is 0.09 eV, as a mean over polarisations (0.13 across c and 0.00 along c). That is summed over the 2 transitions within about 0.03 eV of the lowest. The first transition at that point whose mean Kane energy is 1 eV or more lies 1.06 eV higher.", "Direct absorption that is under 1 per μm, but can still matter in a thick piece, begins at the least direct gap of 2.30 eV.", "Some polarisation reaches 1 per μm at 2.56 eV, and at 3.08 eV all of them do, a spread of 0.53 eV. By axis, it is first reached at 2.56 eV across c and 3.08 eV along c.", "Up to 9 eV, the mean ε₂, smoothed by 0.1 eV, has peaks of 9.7 at 3.7 eV and 8.5 at 6.4 eV.", "The mean index rises by 0.2171 from 656 to 486 nm, for an Abbe number of 7.5, which doesn't count, since the crystal absorbs at or near those wavelengths.", "Sunlight (AM1.5G) offers 9.0 mA/cm² above the band gap of 2.30 eV, of which a film 500 nm thick on a mirror, with no reflection at its front, absorbs 5.2. With only the radiative loss of a perfect absorber with that gap, a film's efficiency would be 9.6%.", "Spin–orbit coupling, which is left out, narrows the least direct gap by 0.17 eV, and may move the onsets by as much."]}, "run_times": {"this_property": ["HSE06 single point with band energies (15 atoms, 3×3×3 k-mesh, bands at 3 k-points): 44 s on 16 vCPUs (Intel Xeon).", "r²SCAN+rVV10 single point with independent-particle optics (15 atoms, 50 k-points, 198 bands, k·p interpolation between the k-points): 1.7 min on 4 vCPUs (Intel Xeon).", "r²SCAN+rVV10 single point with independent-particle optics (15 atoms, 50 k-points, 1 k-point for the optics, 47 empty bands): 48 s on 4 vCPUs (Intel Xeon).", "Together these used 22 vCPU-minutes."]}}